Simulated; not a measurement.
{"formula": "SnF2", "space_group": "P2_12_12_1", "property": "shifts of the vibrations at Γ with pressure", "method": {"name": "harmonic modes at Γ, from force constants by perturbation theory in r²SCAN, in cells with 2% less and more volume, with the shape and atoms relaxed", "program": "The DFT code, with our own scripts for the modes and their slopes", "known_error": "In our tests on 14 insulators without moments, half of 62 measured slopes, all under 10 cm⁻¹ per GPa, were met within 0.4, and nine in ten within 1.1."}, "notes": ["A Grüneisen parameter is −d ln ν/d ln V, and a slope is that times the frequency over the bulk modulus, both at zero pressure and 0 K.", "Under 50 cm⁻¹ neither a Grüneisen parameter nor a slope counts as a value, since a small error in the forces can change them much.", "In our tests, two codes' Grüneisen parameters differed by up to 0.15 for lines above 170 cm⁻¹, and mostly by up to 0.4 for those from 90 to 150, and none under 90 was compared. For a line near 90 cm⁻¹ that pressure softens fast, they were −5.9 and −4.4.", "Polar modes are taken at their transverse frequencies.", "Wavevectors q are in the reciprocal axes of the conventional cell.", "The values leave out spin–orbit coupling.", "The remaining notes are on the crystal's structure and ground state.", "A real form can lie above another if it is made at high pressure or temperature. DFT can also misrank two forms, as r²SCAN puts rutile above anatase, and hcp Co above bcc.", "The gap of a halide in r²SCAN is typically 25 to 35% too narrow, by our tests."], "caution": "Some of these results are doubtful; see the notes after them.", "values": {"highest_mode_slope_cm-1_per_GPa": -0.3, "highest_mode_gruneisen_parameter": -0.01, "least_gruneisen_parameter_of_modes_from_50_cm-1": null, "modes": [{"frequency_cm-1": 37, "symmetry": "A", "allowed_in": "Raman", "gruneisen_parameter": null, "slope_cm-1_per_GPa": null, "kinetic_energy_and_motion": "Sn 58%, F 42%"}, {"frequency_cm-1": 43, "symmetry": "B1", "allowed_in": "Raman and infrared", "gruneisen_parameter": null, "slope_cm-1_per_GPa": null, "kinetic_energy_and_motion": "Sn 62%, F 38%"}, {"frequency_cm-1": 43, "symmetry": "B2", "allowed_in": "Raman and infrared", "gruneisen_parameter": null, "slope_cm-1_per_GPa": null, "kinetic_energy_and_motion": "F 88%"}, {"frequency_cm-1": 46, "symmetry": "B3", "allowed_in": "Raman and infrared", "gruneisen_parameter": null, "slope_cm-1_per_GPa": null, "kinetic_energy_and_motion": "F 90%"}, {"frequency_cm-1": 73, "symmetry": "A", "allowed_in": "Raman", "gruneisen_parameter": 1.4, "slope_cm-1_per_GPa": 9.1, "kinetic_energy_and_motion": "F 58%, Sn 42%"}, {"frequency_cm-1": 86, "symmetry": "A", "allowed_in": "Raman", "gruneisen_parameter": null, "slope_cm-1_per_GPa": null, "kinetic_energy_and_motion": "F 50%, Sn 50%"}, {"frequency_cm-1": 93, "symmetry": "B1", "allowed_in": "Raman and infrared", "gruneisen_parameter": 0.0, "slope_cm-1_per_GPa": -0.3, "kinetic_energy_and_motion": "Sn 84%, F 16%"}, {"frequency_cm-1": 95, "symmetry": "A", "allowed_in": "Raman", "gruneisen_parameter": -0.5, "slope_cm-1_per_GPa": -4.2, "kinetic_energy_and_motion": "F 62%, Sn 38%"}, {"frequency_cm-1": 95, "symmetry": "B3", "allowed_in": "Raman and infrared", "gruneisen_parameter": 1.0, "slope_cm-1_per_GPa": 8.2, "kinetic_energy_and_motion": "Sn 80%, F 20%"}, {"frequency_cm-1": 98, "symmetry": "B2", "allowed_in": "Raman and infrared", "gruneisen_parameter": 1.9, "slope_cm-1_per_GPa": 16.4, "kinetic_energy_and_motion": "Sn 75%, F 25%"}, {"frequency_cm-1": 120, "symmetry": "B2", "allowed_in": "Raman and infrared", "gruneisen_parameter": -1.3, "slope_cm-1_per_GPa": -13.3, "kinetic_energy_and_motion": "Sn 55%, F 45%"}, {"frequency_cm-1": 124, "symmetry": "A", "allowed_in": "Raman", "gruneisen_parameter": -0.4, "slope_cm-1_per_GPa": -4.4, "kinetic_energy_and_motion": "F 55%, Sn 45%; stretches Sn–F"}, {"frequency_cm-1": 129, "symmetry": "B3", "allowed_in": "Raman and infrared", "gruneisen_parameter": 0.9, "slope_cm-1_per_GPa": 10.4, "kinetic_energy_and_motion": "Sn 66%, F 34%"}, {"frequency_cm-1": 142, "symmetry": "B1", "allowed_in": "Raman and infrared", "gruneisen_parameter": 0.2, "slope_cm-1_per_GPa": 3.0, "kinetic_energy_and_motion": "F 59%, Sn 41%"}, {"frequency_cm-1": 159, "symmetry": "A", "allowed_in": "Raman", "gruneisen_parameter": 0.7, "slope_cm-1_per_GPa": 9.4, "kinetic_energy_and_motion": "F 63%, Sn 37%"}, {"frequency_cm-1": 165, "symmetry": "B2", "allowed_in": "Raman and infrared", "gruneisen_parameter": -0.7, "slope_cm-1_per_GPa": -10.6, "kinetic_energy_and_motion": "F 96%"}, {"frequency_cm-1": 169, "symmetry": "B3", "allowed_in": "Raman and infrared", "gruneisen_parameter": 0.3, "slope_cm-1_per_GPa": 4.9, "kinetic_energy_and_motion": "F 92%"}, {"frequency_cm-1": 179, "symmetry": "B2", "allowed_in": "Raman and infrared", "gruneisen_parameter": -0.08, "slope_cm-1_per_GPa": -1.2, "kinetic_energy_and_motion": "F 59%, Sn 41%"}, {"frequency_cm-1": 184, "symmetry": "B3", "allowed_in": "Raman and infrared", "gruneisen_parameter": 0.51, "slope_cm-1_per_GPa": 8.2, "kinetic_energy_and_motion": "F 80%, Sn 20%"}, {"frequency_cm-1": 192, "symmetry": "B1", "allowed_in": "Raman and infrared", "gruneisen_parameter": -0.1, "slope_cm-1_per_GPa": -1.6, "kinetic_energy_and_motion": "F 90%; stretches Sn–F"}, {"frequency_cm-1": 193, "symmetry": "B1", "allowed_in": "Raman and infrared", "gruneisen_parameter": 0.0, "slope_cm-1_per_GPa": 0.1, "kinetic_energy_and_motion": "F 100%"}, {"frequency_cm-1": 212, "symmetry": "B3", "allowed_in": "Raman and infrared", "gruneisen_parameter": -0.13, "slope_cm-1_per_GPa": -2.4, "kinetic_energy_and_motion": "F 83%, Sn 17%"}, {"frequency_cm-1": 213, "symmetry": "B1", "allowed_in": "Raman and infrared", "gruneisen_parameter": 0.2, "slope_cm-1_per_GPa": 3.6, "kinetic_energy_and_motion": "F 94%"}, {"frequency_cm-1": 215, "symmetry": "B2", "allowed_in": "Raman and infrared", "gruneisen_parameter": 0.08, "slope_cm-1_per_GPa": 1.4, "kinetic_energy_and_motion": "F 86%"}, {"frequency_cm-1": 217, "symmetry": "A", "allowed_in": "Raman", "gruneisen_parameter": 0.04, "slope_cm-1_per_GPa": 0.8, "kinetic_energy_and_motion": "F 93%"}, {"frequency_cm-1": 341, "symmetry": "A", "allowed_in": "Raman", "gruneisen_parameter": -0.54, "slope_cm-1_per_GPa": -16.0, "kinetic_energy_and_motion": "F 87%; stretches Sn–F"}, {"frequency_cm-1": 350, "symmetry": "B1", "allowed_in": "Raman and infrared", "gruneisen_parameter": -0.28, "slope_cm-1_per_GPa": -8.5, "kinetic_energy_and_motion": "F 89%; stretches Sn–F"}, {"frequency_cm-1": 369, "symmetry": "B3", "allowed_in": "Raman and infrared", "gruneisen_parameter": -0.23, "slope_cm-1_per_GPa": -7.3, "kinetic_energy_and_motion": "F 87%; stretches Sn–F"}, {"frequency_cm-1": 369, "symmetry": "B2", "allowed_in": "Raman and infrared", "gruneisen_parameter": -0.23, "slope_cm-1_per_GPa": -7.2, "kinetic_energy_and_motion": "F 88%; stretches Sn–F"}, {"frequency_cm-1": 371, "symmetry": "A", "allowed_in": "Raman", "gruneisen_parameter": -0.32, "slope_cm-1_per_GPa": -10.4, "kinetic_energy_and_motion": "F 89%; stretches Sn–F"}, {"frequency_cm-1": 446, "symmetry": "B1", "allowed_in": "Raman and infrared", "gruneisen_parameter": -0.53, "slope_cm-1_per_GPa": -20.4, "kinetic_energy_and_motion": "F 90%; stretches Sn–F"}, {"frequency_cm-1": 446, "symmetry": "B2", "allowed_in": "Raman and infrared", "gruneisen_parameter": -0.51, "slope_cm-1_per_GPa": -19.8, "kinetic_energy_and_motion": "F 89%; stretches Sn–F"}, {"frequency_cm-1": 454, "symmetry": "B3", "allowed_in": "Raman and infrared", "gruneisen_parameter": -0.01, "slope_cm-1_per_GPa": -0.3, "kinetic_energy_and_motion": "F 89%; stretches Sn–F"}], "bulk_modulus_GPa": 12, "percent_change_of_axes_for_1_percent_of_volume": {"a": 0.93, "b": -0.39, "c": 0.46}}, "measured": ["Measured on SnF2 (monoclinic, C2/c): bulk modulus 17.19 GPa (single crystal, 293 K, adiabatic, Hill average of single-crystal constants, ultrasonic pulse)."], "structure": {"cell": {"a": 4.943, "b": 5.164, "c": 8.584}, "sites": [["Sn", "4a", 0.2446, -0.0005, 0.3773], ["F", "4a", 0.0437, 0.6252, 0.4698], ["F", "4a", 0.1039, 0.2637, 0.7159]], "relaxed_in": "r²SCAN", "starting_structure": "a calculated one from the Materials Project"}, "ground_state": {"method": "r²SCAN", "program": "dft", "energy_above_hull_meV_per_atom": 8, "magnetic_order": "none"}, "notes_on_the_results": {"notes": ["The lines at 43 and 86 cm⁻¹ move too unevenly on the two sides to have a single slope. Squeezing and stretching give Grüneisen parameters of 8.70 and 0.89 at 43 cm⁻¹; 0.80 and −1.06 at 86 cm⁻¹. Any other figure for such a line is the mean of the two sides', and counts as no value.", "Its harmonic spectrum, by frozen waves, leaves it unsettled whether any mode is imaginary. The lowest came out at 7i cm⁻¹ at q = (0, 0, 1/3).", "The remaining notes are on the crystal's structure and ground state.", "The crystal lies 8 meV per atom above another structure of this formula, one from our own calculations in space group Pbcn."]}, "run_times": {"this_property": ["r²SCAN relaxation in a fixed cell, 8 runs (12 atoms, 180 k-points): from 9 s (1 step) to 23 s (6 steps) on 16 vCPUs (AMD EPYC), summing to 2.0 min.", "r²SCAN DFPT Γ-point phonons with their ground state, 3 runs (12 atoms, 48 k-points): 21 to 23 s each on 16 vCPUs (AMD EPYC), summing to 66 s.", "Together these used 49 vCPU-minutes."]}}